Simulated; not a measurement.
{"formula": "Na2Cu(CO3)2", "space_group": "P2_1/c", "property": "Bader charges", "method": {"name": "r²SCAN+U (U = 3 eV on Cu), with Bader's analysis of the density", "program": "our DFT code", "known_error": "In our tests on over 100 crystals, our DFT code's and VASP's mean charges of an element differed by 0.01 e in the median, and by about 0.3 e at most, in perchlorates, where our DFT code's match a calculation with all the electrons."}, "notes": ["Sites are numbered by element in the order of the structure's list, and are given only where an element's atoms differ by 0.05 e or more.", "A Bader charge is not an oxidation state: in a salt it's usually smaller, and in an alloy it also counts how the atoms share the space.", "Our own script averages the atoms' charges, and gives any maximum of the density on a bond between two like atoms of a non-metal or metalloid to those atoms.", "The remaining notes are on the crystal's structure and ground state.", "In our tests on ten oxides and oxychlorides of divalent Cu, the gap in r²SCAN with a U missed measured ones by 0.4 eV on average, and was from 1.0 too narrow to 0.4 too wide.", "r²SCAN+U can choose the wrong magnetic order, or give one to a crystal that really has none."], "caution": "The crystal's structure or ground state is in some doubt; see the notes after the results.", "values": {"mean_charges_e": {"Na": 0.9, "Cu": 1.23, "C": 2.36, "O": -1.29}, "charges_of_unlike_sites_e": {"O1": -1.25, "O2": -1.28, "O3": -1.33}, "mean_basin_volumes_Å3": {"Na": 8.7, "Cu": 11.5, "C": 2.8, "O": 15.4}}, "structure": {"cell": {"a": 5.64, "b": 8.079, "c": 6.152, "beta": 115.24}, "sites": [["Na", "4e", 0.3644, 0.0919, 0.6832], ["Cu", "2a", 0, 0, 0], ["C", "4e", 0.1907, 0.7326, 0.8698], ["O", "4e", 0.0247, 0.2233, 0.1201], ["O", "4e", 0.2144, 0.5762, 0.8271], ["O", "4e", 0.3736, 0.6663, 0.404]], "relaxed_in": "r²SCAN+U (U = 3 eV on Cu)", "starting_structure": "a measured one from the Crystallography Open Database"}, "ground_state": {"method": "r²SCAN+U", "program": "our DFT code", "energy_above_hull_meV_per_atom": 0, "magnetic_order": "ferromagnetic", "kind_of_order_is_decided_in_this_method": false}, "notes_on_the_results": {"notes": ["The remaining notes are on the crystal's structure and ground state.", "The magnetic order is undecided, since the lowest states are too close to rank with confidence.", "The gap depends on the order: in r²SCAN+U and on the same k-points, another state, with opposed spins and no net moment, has a gap that is 0.10 eV wider."]}, "run_times": {"this_property": ["Our DFT code, r²SCAN+U single point with Bader charges (22 atoms, 180 k-points, spin-polarised): 48 s on 16 vCPUs (AMD EPYC)."]}}